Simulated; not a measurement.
{"formula": "Bi6ScNb3O18", "space_group": "P1", "property": "spin–orbit splittings at the band edges", "method": {"name": "r²SCAN with spin–orbit coupling", "program": "dft", "known_error": "In our tests on 11 semiconductors with no atom heavier than tellurium, r²SCAN's split-off energies were typically 5% under the measured ones (in Carrier and Wei, arXiv:cond-mat/0403409), while its gaps are usually too narrow, and its spin splittings have had only one test against measurement (Sakano et al., arXiv:1205.3005)."}, "notes": ["The bands, and so the gap, were made self-consistent with spin–orbit coupling, with no atom moved.", "The ground state's gap with the coupling is from another run, whose band edges were sought in another way.", "Coordinates of k are in the reciprocal axes of the conventional cell."], "structure": {"cell": {"a": 5.476, "b": 5.544, "c": 13.185, "alpha": 90.17, "beta": 101.79, "gamma": 90.32}, "sites": [["Bi", "1a", 0, 0, 0], ["Bi", "1a", 0.0317, 0.5111, 0.1928], ["Bi", "1a", 0.2593, 0.5137, 0.608], ["Bi", "1a", 0.436, 0.4673, 0.9967], ["Bi", "1a", 0.5877, 0.9864, 0.1987], ["Bi", "1a", 0.7403, 0.013, 0.6084], ["Sc", "1a", 0.3303, 0.0721, 0.7713], ["Nb", "1a", 0.1632, 0.0605, 0.4245], ["Nb", "1a", 0.6621, 0.5616, 0.4254], ["Nb", "1a", 0.8391, 0.5747, 0.7738], ["O", "1a", 0.0181, 0.0687, 0.2858], ["O", "1a", 0.0147, 0.3102, 0.7222], ["O", "1a", 0.0867, 0.7913, 0.7222], ["O", "1a", 0.2358, 0.2785, 0.099], ["O", "1a", 0.2644, 0.7705, 0.0996], ["O", "1a", 0.3254, 0.1157, 0.5934], ["O", "1a", 0.3349, 0.1011, 0.9215], ["O", "1a", 0.3681, 0.3761, 0.4198], ["O", "1a", 0.4535, 0.8793, 0.4226], ["O", "1a", 0.5232, 0.406, 0.7612], ["O", "1a", 0.6506, 0.8886, 0.7609], ["O", "1a", 0.6597, 0.6135, 0.5897], ["O", "1a", 0.6631, 0.5993, 0.2859], ["O", "1a", 0.7423, 0.2771, 0.1003], ["O", "1a", 0.7749, 0.7751, 0.1024], ["O", "1a", 0.9036, 0.3138, 0.4636], ["O", "1a", 0.9621, 0.8127, 0.4681], ["O", "1a", 0.9676, 0.5705, 0.9127]], "relaxed_in": "r²SCAN", "starting_structure": "a guess, made by putting other elements into another crystal's structure, and relaxing or resizing it with learned potentials"}, "values": {"r²SCAN_gap_without_the_coupling_eV": 2.99, "r²SCAN_gap_with_the_coupling_eV": 2.87, "valence_top_at": "near k = (−0.25, 0.04, 0.04)", "conduction_bottom_at": "near k = (0.01, 0.03, −0.28)", "valence_spin_splitting_meV": 3, "conduction_spin_splitting_meV": 110, "conduction_spin_splitting_coefficient_α_eV_Å": 0.74}, "ground_state": {"method": "r²SCAN", "program": "dft", "energy_above_hull_meV_per_atom": 0, "magnetic_order": "none"}, "notes_on_the_results": {"notes": ["Without the coupling, neither edge is a threefold level that lies clear of the other bands, so no split-off energy is given.", "Spins at the valence edge: the band's two branches lie 3.0 meV apart. The edge is a valley away from the k-points at which time reversal makes them meet, so it has no linear coefficient. Of such points the band comes nearest to the edge at the zone-boundary point k = (−0.5, 0.5, 0.5), 79 meV lower, near which its branches part by 2αk, with α of 0.10 eV Å roughly along [1 −3 0], under 0.05 roughly along [3 1 −1], and next to nothing at right angles to both.", "Spins at the conduction edge: the band's two branches lie 114 meV apart. The edge lies 0.115 Å⁻¹ from the zone-boundary point k = (0, 0, 0.5), where time reversal makes them meet, and 43 meV lower than the band there. Near that point they part by 2αk, with a linear coefficient α of 0.74 eV Å roughly along [1 3 2], 0.53 roughly along [1 0 0], and next to nothing at right angles to both. The spins mix Rashba's pattern with Dresselhaus's. Their component along any one axis makes up at most 90% of their squared length, with each direction of k weighted by its splitting squared. But the spin–orbit field that splits the branches keeps less to one axis than the spins do, since they follow it more fully along some axes than along others. The field's share, which is the largest α² over the sum of α² along α's three principal axes, is 66%, and counts as the overall share. Rashba's pattern makes up 23% of the spins' squared length, with the same weights.", "The remaining notes are on the crystal's structure and ground state.", "Without spin–orbit coupling, a wide gap in r²SCAN of an oxide of Bi is typically within about 10% of the measured edge of absorption."]}, "run_times": {"this_property": ["r²SCAN+SOC single point with band energies (28 atoms, 30 k-points, with a search for the band edges over many further k-points): 2.9 min on 16 vCPUs (AMD EPYC)."]}}